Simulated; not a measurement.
{"series": "A molecule breaks one of a surface atom's bonds (the etchant: H₂O; the surface: diamond(100)-(2×1), with one H on each dimer atom; the site: 1; the bond: to H; the atom's end groups: H; the atom's bonds to the solid: 3)", "what_changes": "the proton's relay", "about": "These values are gathered from the members' own records, and the series may have further members that aren't given here. A pair of members is compared in the methods that have both. The methods disagree on it if two put it in opposite orders, each by more than any stated margin, and it's otherwise too close to tell if one is within that margin. Signs are counted likewise. A percentage is null where the mean size is within the margin. Agreement between methods doesn't show that they're right.", "quantities": [{"quantity": "the adsorption energy, in eV", "methods_and_checks": [{"for": ["H₂O"], "about": "Plane-wave PAW DFT on slabs in VASP 6.6.1, with no zero-point terms. A learned potential proposed the structures, r²SCAN+rVV10 converged them, and any other method is a single point on those. Where 17 saddles from the same search were set against experiments, mostly for small molecules on silicon and metals, r²SCAN+rVV10's energy from the gas was off by 0.38 eV on average (70% of their mean size), and too low in 16. Against seven measured activation energies of eliminations from silanes, halodisilanes and germanes in the gas, r²SCAN+rVV10 with zero-point terms was off by 0.18 eV on average (8%), and missed our mark on the changes between like reactions (0.28 eV off, or about 100% of their mean size). On those molecules ωB97M-V (7%) and CCSD(T) (5%) met our marks. The highest step of one atom's removal didn't predict the measured activation energies of eight whole etches of Si and SiO₂, and missed our mark. Three of those, all by halogens or their atoms, had a stage for which no path to a stable product was found, and the other five were off by 0.8 eV on average (about 80%). These checks, and any counts of repeated searches, are from calculations in our DFT code, another code. The quickest 26 of 28 steps that were searched afresh in both codes had the same sort of outcome, though in one a search found only a part of the path. Their r²SCAN+rVV10 barriers and other energies differed by a mean 0.018 eV (under 2%), and by at most 0.05 eV but for two reaction energies (0.13 and 0.28 eV), whose searches probably found different products. The other 2 weren't compared. RPBE has no dispersion term, so can put a state that dispersion binds, as it does a large adsorbed molecule, far too high. The methods' agreement is therefore also counted without it."}, {"for": ["none"], "about": "Plane-wave PAW DFT on slabs in VASP 6.6.1, with no zero-point terms. A learned potential proposed the structures, r²SCAN+rVV10 converged them, and any other method is a single point on those. Where 17 saddles from the same search were set against experiments, mostly for small molecules on silicon and metals, r²SCAN+rVV10's energy from the gas was off by 0.38 eV on average (70% of their mean size), and too low in 16. Against seven measured activation energies of eliminations from silanes, halodisilanes and germanes in the gas, r²SCAN+rVV10 with zero-point terms was off by 0.18 eV on average (8%), and missed our mark on the changes between like reactions (0.28 eV off, or about 100% of their mean size). On those molecules ωB97M-V (7%) and CCSD(T) (5%) met our marks. The highest step of one atom's removal didn't predict the measured activation energies of eight whole etches of Si and SiO₂, and missed our mark. Three of those, all by halogens or their atoms, had a stage for which no path to a stable product was found, and the other five were off by 0.8 eV on average (about 80%). These checks, and any counts of repeated searches, are from calculations in our DFT code, another code. The quickest 26 of 28 steps that were searched afresh in both codes had the same sort of outcome, though in one a search found only a part of the path. Their r²SCAN+rVV10 barriers and other energies differed by a mean 0.018 eV (under 2%), and by at most 0.05 eV but for two reaction energies (0.13 and 0.28 eV), whose searches probably found different products. The other 2 weren't compared. RPBE has no dispersion term, so can put a state that dispersion binds, as it does a large adsorbed molecule, far too high. The methods' agreement is therefore also counted without it. A value “on a cluster” is a hybrid's on the slab, corrected to the named method on a cluster that is cut from it, and so isn't independent of that hybrid's."}], "members": [{"member": "H₂O", "r²SCAN+rVV10": -0.54, "HSE06-D3(BJ)": -0.47, "rev-vdW-DF2": -0.46, "RPBE": -0.06}, {"member": "none", "r²SCAN+rVV10": -0.13, "CCSD(T) on a cluster": -0.1, "HSE06-D3(BJ)": -0.11, "rev-vdW-DF2": -0.1, "RPBE": 0.06, "ωB97M-V on a cluster": -0.1}], "agreement": {"margin": 0.03, "all methods but RPBE and CCSD(T) on a cluster and ωB97M-V on a cluster": {"on_each_member's_sign": {"agree": 2, "disagree": 0}, "on_each_pair's_order": {"agree": 1, "disagree": 0}}, "all methods": {"on_each_member's_sign": {"agree": 1, "disagree": 1}, "on_each_pair's_order": {"agree": 1, "disagree": 0}}, "HSE06-D3(BJ) against r²SCAN+rVV10": {"on_each_member's_sign": {"agree": 2, "disagree": 0}, "on_each_pair's_order": {"agree": 1, "disagree": 0}, "mean_difference": 0.045, "mean_absolute_difference_as_percent_of_the_mean_size": 13.4, "mean_absolute_difference_in_changes_between_members_as_percent_of_their_mean_size": 12.2}, "rev-vdW-DF2 against r²SCAN+rVV10": {"on_each_member's_sign": {"agree": 2, "disagree": 0}, "on_each_pair's_order": {"agree": 1, "disagree": 0}, "mean_difference": 0.055, "mean_absolute_difference_as_percent_of_the_mean_size": 16.4, "mean_absolute_difference_in_changes_between_members_as_percent_of_their_mean_size": 12.2}, "RPBE against r²SCAN+rVV10": {"on_each_member's_sign": {"agree": 1, "disagree": 1}, "on_each_pair's_order": {"agree": 1, "disagree": 0}, "mean_difference": 0.335, "mean_absolute_difference_as_percent_of_the_mean_size": 100.0, "mean_absolute_difference_in_changes_between_members_as_percent_of_their_mean_size": 70.7}}}, {"quantity": "the reaction energy, in eV", "methods_and_checks": [{"for": ["H₂O"], "about": "Plane-wave PAW DFT on slabs in VASP 6.6.1, with no zero-point terms. A learned potential proposed the structures, r²SCAN+rVV10 converged them, and any other method is a single point on those. Where 17 saddles from the same search were set against experiments, mostly for small molecules on silicon and metals, r²SCAN+rVV10's energy from the gas was off by 0.38 eV on average (70% of their mean size), and too low in 16. Against seven measured activation energies of eliminations from silanes, halodisilanes and germanes in the gas, r²SCAN+rVV10 with zero-point terms was off by 0.18 eV on average (8%), and missed our mark on the changes between like reactions (0.28 eV off, or about 100% of their mean size). On those molecules ωB97M-V (7%) and CCSD(T) (5%) met our marks. The highest step of one atom's removal didn't predict the measured activation energies of eight whole etches of Si and SiO₂, and missed our mark. Three of those, all by halogens or their atoms, had a stage for which no path to a stable product was found, and the other five were off by 0.8 eV on average (about 80%). These checks, and any counts of repeated searches, are from calculations in our DFT code, another code. The quickest 26 of 28 steps that were searched afresh in both codes had the same sort of outcome, though in one a search found only a part of the path. Their r²SCAN+rVV10 barriers and other energies differed by a mean 0.018 eV (under 2%), and by at most 0.05 eV but for two reaction energies (0.13 and 0.28 eV), whose searches probably found different products. The other 2 weren't compared. RPBE has no dispersion term, so can put a state that dispersion binds, as it does a large adsorbed molecule, far too high. The methods' agreement is therefore also counted without it. A relay comes back unchanged, so it can't change this energy. Any differences here only show which forms of the surface and the product each case's search found."}, {"for": ["none"], "about": "Plane-wave PAW DFT on slabs in VASP 6.6.1, with no zero-point terms. A learned potential proposed the structures, r²SCAN+rVV10 converged them, and any other method is a single point on those. Where 17 saddles from the same search were set against experiments, mostly for small molecules on silicon and metals, r²SCAN+rVV10's energy from the gas was off by 0.38 eV on average (70% of their mean size), and too low in 16. Against seven measured activation energies of eliminations from silanes, halodisilanes and germanes in the gas, r²SCAN+rVV10 with zero-point terms was off by 0.18 eV on average (8%), and missed our mark on the changes between like reactions (0.28 eV off, or about 100% of their mean size). On those molecules ωB97M-V (7%) and CCSD(T) (5%) met our marks. The highest step of one atom's removal didn't predict the measured activation energies of eight whole etches of Si and SiO₂, and missed our mark. Three of those, all by halogens or their atoms, had a stage for which no path to a stable product was found, and the other five were off by 0.8 eV on average (about 80%). These checks, and any counts of repeated searches, are from calculations in our DFT code, another code. The quickest 26 of 28 steps that were searched afresh in both codes had the same sort of outcome, though in one a search found only a part of the path. Their r²SCAN+rVV10 barriers and other energies differed by a mean 0.018 eV (under 2%), and by at most 0.05 eV but for two reaction energies (0.13 and 0.28 eV), whose searches probably found different products. The other 2 weren't compared. RPBE has no dispersion term, so can put a state that dispersion binds, as it does a large adsorbed molecule, far too high. The methods' agreement is therefore also counted without it. A value “on a cluster” is a hybrid's on the slab, corrected to the named method on a cluster that is cut from it, and so isn't independent of that hybrid's. A relay comes back unchanged, so it can't change this energy. Any differences here only show which forms of the surface and the product each case's search found."}], "members": [{"member": "H₂O", "r²SCAN+rVV10": 0.78, "HSE06-D3(BJ)": 0.91, "rev-vdW-DF2": 0.73, "RPBE": 1.07}, {"member": "none", "r²SCAN+rVV10": 0.78, "CCSD(T) on a cluster": 0.89, "HSE06-D3(BJ)": 0.91, "rev-vdW-DF2": 0.73, "RPBE": 1.07, "ωB97M-V on a cluster": 0.87}], "agreement": {"margin": 0.03, "all methods but RPBE and CCSD(T) on a cluster and ωB97M-V on a cluster": {"on_each_member's_sign": {"agree": 2, "disagree": 0}, "on_each_pair's_order": {"agree": 0, "disagree": 0, "too_close_to_tell": 1}}, "all methods": {"on_each_member's_sign": {"agree": 2, "disagree": 0}, "on_each_pair's_order": {"agree": 0, "disagree": 0, "too_close_to_tell": 1}}, "HSE06-D3(BJ) against r²SCAN+rVV10": {"on_each_member's_sign": {"agree": 2, "disagree": 0}, "on_each_pair's_order": {"agree": 0, "disagree": 0, "too_close_to_tell": 1}, "mean_difference": 0.13, "mean_absolute_difference_as_percent_of_the_mean_size": 16.7, "mean_absolute_difference_in_changes_between_members_as_percent_of_their_mean_size": null}, "rev-vdW-DF2 against r²SCAN+rVV10": {"on_each_member's_sign": {"agree": 2, "disagree": 0}, "on_each_pair's_order": {"agree": 0, "disagree": 0, "too_close_to_tell": 1}, "mean_difference": -0.05, "mean_absolute_difference_as_percent_of_the_mean_size": 6.4, "mean_absolute_difference_in_changes_between_members_as_percent_of_their_mean_size": null}, "RPBE against r²SCAN+rVV10": {"on_each_member's_sign": {"agree": 2, "disagree": 0}, "on_each_pair's_order": {"agree": 0, "disagree": 0, "too_close_to_tell": 1}, "mean_difference": 0.29, "mean_absolute_difference_as_percent_of_the_mean_size": 37.2, "mean_absolute_difference_in_changes_between_members_as_percent_of_their_mean_size": null}}}]}